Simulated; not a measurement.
{"material": "amorphous Ti₈₅Ba₁₀Zr₅ oxide", "nominal_atomic_percent": {"Ba": 3.45, "O": 65.52, "Ti": 29.31, "Zr": 1.72}, "how_its_cells_were_made": "The learned potential PET-MAD-S 1.6 cooled 6 melts of about 100 atoms (starting temperature 2900 to 3300 K) at 63 to 72 K/ps, with its pressure corrected to DFT's, to 45% of their starting temperature, and then to 300 K in a few ps. VASP, in r²SCAN+rVV10 without spin, then relaxed each glass's atoms and volume at 0 K. Springs kept the hot anions from pairing. So fast a quench leaves more disorder than a real glass has, and the composition may really crystallise or unmix.", "cell": "Number 2 of 6. One cell's values scatter about the glass's.", "atoms_in_the_cell": {"Ba": 4, "O": 66, "Ti": 30, "Zr": 1}, "structure": {"method": "A learned potential's quench, last relaxed in r²SCAN+rVV10 by our DFT code.", "cubic_cell_side_angstrom": 10.735, "positions_angstrom": {"Ba": [[6.03, 7.82, 5.58], [8.75, 6.87, 0.29], [1.04, 9.38, 10.17], [5.61, 9.06, 9.75]], "O": [[8.54, 3.37, 7.57], [4.44, 0.12, 3.19], [7.25, 8.83, 7.55], [6.08, 4.02, 9.07], [8.74, 0.48, 2.58], [2.26, 1.4, 9.78], [6.21, 2.56, 7.08], [8.38, 3.27, 9.96], [5.3, 1.23, 9.02], [1.05, 6.62, 0.71], [4.5, 2.97, 0.39], [8.47, 2.55, 5.33], [9.81, 5.52, 7.78], [9.63, 3.09, 1.53], [6.99, 2.7, 3.01], [9.87, 9.39, 1.36], [0.35, 1.6, 3.34], [8.13, 5.13, 4.03], [9.57, 10.5, 6.48], [3.63, 7.7, 6.67], [7.99, 0.85, 8.07], [3.98, 4.55, 6.81], [10.08, 8.34, 8.14], [8.14, 8.66, 4.02], [4.15, 8.08, 1.27], [4.53, 5.43, 1.05], [3.14, 2.12, 7.35], [1.14, 3.79, 8.64], [0.29, 0.99, 0.89], [2.26, 0.28, 4.85], [9.78, 6.71, 2.63], [0.53, 4.18, 3.07], [7.26, 4.63, 1.35], [3.25, 5.29, 9.52], [1.48, 10.69, 7.56], [1.42, 6.68, 8.68], [5.04, 6.23, 8.19], [7.18, 5.74, 6.82], [1.75, 6.07, 6.32], [0.34, 1.68, 6.02], [3.18, 9.0, 8.93], [9.71, 6.88, 5.61], [1.06, 7.18, 3.87], [2.67, 5.58, 2.53], [1.74, 3.91, 0.69], [5.93, 6.49, 3.11], [3.84, 6.0, 4.65], [10.29, 4.95, 10.23], [8.44, 9.6, 9.89], [4.64, 3.91, 3.13], [2.68, 2.23, 2.32], [6.96, 9.66, 1.6], [10.66, 4.19, 5.71], [2.5, 3.17, 4.77], [6.79, 0.4, 4.75], [6.0, 4.16, 5.17], [6.36, 6.71, 10.34], [1.77, 9.83, 2.08], [1.41, 8.67, 6.14], [10.64, 9.63, 4.15], [7.39, 1.32, 0.17], [3.59, 8.26, 3.7], [10.34, 1.88, 8.46], [4.52, 10.33, 6.86], [4.7, 1.97, 5.14], [4.07, 10.65, 0.59]], "Ti": [[8.67, 9.63, 8.0], [4.71, 1.4, 7.07], [9.93, 3.84, 8.83], [6.66, 4.77, 3.11], [3.48, 3.91, 1.62], [3.55, 9.56, 2.2], [3.35, 1.37, 3.93], [9.31, 1.64, 6.82], [2.95, 9.42, 7.29], [0.07, 10.56, 2.44], [9.88, 7.81, 4.05], [0.69, 10.47, 5.76], [6.72, 2.25, 4.75], [4.01, 1.4, 10.37], [5.86, 4.62, 7.28], [2.49, 7.3, 5.11], [7.96, 2.93, 1.15], [8.31, 10.5, 0.75], [7.48, 10.19, 3.36], [0.69, 3.06, 4.61], [0.82, 5.93, 2.47], [0.7, 2.56, 1.7], [7.14, 2.28, 8.92], [4.07, 4.2, 4.91], [4.2, 6.72, 2.53], [1.52, 1.95, 8.24], [0.13, 6.91, 7.28], [1.39, 5.33, 10.14], [5.24, 5.43, 10.04], [3.16, 6.03, 7.77]], "Zr": [[8.78, 4.83, 5.91]]}}, "density": {"method": "The volume that VASP's r²SCAN+rVV10 gave after the learned potential's quench.", "known_error": "It was 4% from the measured density (root mean square) in 45 oxide glasses and dense films.", "g_per_cm3": 4.2}, "thermal_conductivity": {"method": "Calculated by the harmonic theory of Allen and Feldman, in r²SCAN+rVV10 without spin, by our plane-wave PAW DFT code. That relaxed the cell's atoms again at its volume, to 0.003 eV/Å, and found its force constants by perturbation theory, at 500 eV and Γ. They were interpolated to 4×4×4 wavevectors, with the long-ranged forces of the Born charges. A mode's diffusivity sums its couplings to the others by the heat flux, and we gave that sum's delta function a Gaussian's standard deviation of 1.2 meV, which is four spacings of the lower half of the modes. The modes have Bose–Einstein statistics, and the structure is frozen at every temperature. Anharmonicity, the long free paths of sound waves, any electrons' heat and a film's interfaces are left out.", "known_error": "It usually reads low, and it failed its check on films. For about 55 bulk oxide glasses at room temperature, it gave a median 0.8 of the measured value, and 0.65 to 1.1 for eight in ten. About a quarter of those were measured as diffusivities, which we multiplied by our own heat capacities. For 19 oxide and nitride films the median was 0.8 too, but that range was 0.5 to 1.6, and it predicted the changes between one laboratory's films no better than assuming none. In–Zn and In–Ga–Zn oxides read 0.45 to 0.75, and no oxide of Hf or Zr could be checked. Other temperatures are nearly unchecked, and the cold values can be much lower still, as Si₃N₄'s was at 100 K.", "at_300_k_w_per_m_k": 0.992, "along_x_y_and_z_at_300_k_w_per_m_k": [0.94, 0.968, 1.07], "by_temperature_w_per_m_k": {"100 K": 0.449, "150 K": 0.654, "200 K": 0.805, "250 K": 0.914, "300 K": 0.992, "400 K": 1.09, "500 K": 1.15, "600 K": 1.18}}, "dielectric_response": {"method": "Perturbation theory in r²SCAN+rVV10 by our DFT code, on a shifted 2×2×2 mesh, with the ions' part from the harmonic modes at Γ. One soft mode can dominate that part in a cell.", "known_error": "These weren't themselves checked against measurements. In 356 oxide cells both constants were a median 2% above those of a method in VASP, whose static constant erred by about 25% against measured oxides. That one was 1.6 to 1.8 times too high for five of nine films with much La or Zr, and only 0.4 to 0.6 of the four highest measured constants, those of Nb₂O₅, SrTa₂O₆, LaLuO₃ and a bismuth borate.", "electronic_dielectric_constant": 5.06, "static_dielectric_constant": 26.0, "mean_born_charges_e": {"Ba": 3.06, "O": -2.56, "Ti": 5.02, "Zr": 5.87}}, "run_times": ["r²SCAN+rVV10 relaxation, perturbation theory with a field and Allen–Feldman sums in our DFT code (101 atoms): 562 s on 16 vCPUs (AMD EPYC)."]}